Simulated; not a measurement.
{"formula": "Cd4ZnSe5", "space_group": "R3m", "property": "relaxed structure and formation energy", "method": {"name": "r²SCAN+rVV10", "program": "dft", "known_error": "On compounds with a large volume per atom in our tests, it missed measured formation enthalpies by 0.06 eV per atom and volumes by 1.7% on average. Its competing phases and elements may have used any of our builds. Put on one zero, their energies agreed within 0.13 meV per atom in nine of ten, but about one magnetic run in fifty ended in another state."}, "notes": ["A learned potential took the relaxation's first steps, and DFT finished it. No distortion of lower symmetry was looked for, except any that an order of spins or orbitals brings, so the crystal may be unstable against one.", "The hull is built from a list of measured and predicted phases of these elements, in the same method. Most of those were relaxed by a learned potential and then loosely by DFT, which in a few left the potential's cell as it was.", "A label such as Cd1 counts that element's sites, in the structure's order.", "The formation energy is relative to hcp Cd, hcp Zn and trigonal Se.", "Our list of phases has no other structure of this formula, so none was compared."], "caution": "Some of these results are doubtful; see the notes after them.", "structure": {"cell": {"a": 4.24, "c": 52.336}, "sites": [["Cd", "3a", 0, 0, 0], ["Cd", "3a", 0, 0, 0.1965], ["Cd", "3a", 0, 0, 0.4018], ["Cd", "3a", 0, 0, 0.5983], ["Zn", "3a", 0, 0, 0.7986], ["Se", "3a", 0, 0, 0.0503], ["Se", "3a", 0, 0, 0.2468], ["Se", "3a", 0, 0, 0.4523], ["Se", "3a", 0, 0, 0.6485], ["Se", "3a", 0, 0, 0.8452]], "relaxed_in": "r²SCAN+rVV10", "before_relaxation": {"source": "a calculated one from the Alexandria database", "space_group": "R3m", "cell": {"a": 4.311, "c": 53.083}, "sites": [["Cd", "3a", 0, 0, 0], ["Cd", "3a", 0, 0, 0.1966], ["Cd", "3a", 0, 0, 0.4017], ["Cd", "3a", 0, 0, 0.5983], ["Zn", "3a", 0, 0, 0.7987], ["Se", "3a", 0, 0, 0.0503], ["Se", "3a", 0, 0, 0.247], ["Se", "3a", 0, 0, 0.4523], ["Se", "3a", 0, 0, 0.6487], ["Se", "3a", 0, 0, 0.8455]]}}, "values": {"formation_energy_eV_per_atom": -0.729, "energy_above_hull_meV_per_atom": 18, "cohesive_energy_eV_per_atom": 2.78, "band_gap_eV": 1.05, "gap_is_direct": true, "least_direct_gap_eV": 1.05, "density_g_per_cm3": 5.56, "volume_Å3_per_atom": 27.16, "magnetic_order": "none", "dimensions_of_bonding": 3, "is_polar": true, "nearest_neighbours_Å": {"Zn–Se": 2.44, "Cd–Se": 2.62}, "neighbours": {"Cd1, Cd2, Cd3 and Cd4": "4 Se at 2.62 to 2.64 Å [CdSe₄ tetrahedron]", "Zn": "4 Se (1 at 2.44 and 3 at 2.54 Å) [ZnSe₄ tetrahedron, angles 106 to 113°]", "Se1, Se2 and Se4": "4 Cd at 2.63 Å", "Se3": "3 Zn at 2.54 Å and 1 Cd at 2.64 Å", "Se5": "1 Zn at 2.44 Å and 3 Cd at 2.62 Å"}, "lowest_mixture_of_other_formulas": [{"formula": "CdSe", "space_group": "P6_3mc", "share_of_atoms": 0.8, "formation_energy_eV_per_atom": -0.726, "structure_is_from": "the Materials Project"}, {"formula": "ZnSe", "space_group": "F-43m", "share_of_atoms": 0.2, "formation_energy_eV_per_atom": -0.828, "structure_is_from": "the Materials Project"}], "energy_above_that_mixture_meV_per_atom": 18}, "notes_on_the_results": {"notes": ["Through their 4 Se, Cd1 and Cd4 each share corners with 12 Cd (Cd–Se–Cd 108 to 111°). Through their 4 Se, Cd2 and Cd3 each share corners with 9 Cd (Cd–Se–Cd 108 to 111°) and 3 Zn. Through its 4 Se, Zn shares corners with 6 Cd and 6 Zn (Zn–Se–Zn 113°).", "The relaxed crystal is itself among the listed phases, one from Alexandria.", "No moments survive from a start with parallel spins.", "The band gap is direct, at Γ.", "At its size, the gap in r²SCAN+rVV10 is typically 20 to 40% too narrow, by our tests, and can be under half the real one."]}, "run_times": {"relaxation_and_ground_state": ["The learned potential PET-MAD, first guess at the structure, which DFT may not use (10 atoms): 11 s on 4 vCPUs (AMD EPYC).", "r²SCAN+rVV10 single point, 2 runs (10 atoms): 17 s (169 k-points) and 20 s (49 k-points, spin-polarised) on 4 vCPUs (AMD EPYC).", "r²SCAN+rVV10 relaxation (10 atoms, 49 k-points, 5 steps): 17 s on 4 vCPUs (AMD EPYC).", "r²SCAN+rVV10 single point with band energies, 2 runs (10 atoms, 49 k-points): 10 s (bands at 3 k-points) and 16 s (bands at 28 k-points) on 4 vCPUs (AMD EPYC).", "Together these used 6.1 vCPU-minutes."]}}